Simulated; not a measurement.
{"formula": "GdI2", "space_group": "P6_3/mmc", "property": "magnetic ground state among collinear orders", "method": {"name": "r²SCAN+rVV10", "program": "dft", "known_error": "On compounds whose moments are Gd's in our tests, it told rightly whether a magnet has a net moment or is an antiferromagnet in 74 of 88, and gave a net moment to 14 of the 68 antiferromagnets. Its competing phases and elements may have used any of our builds. Put on one zero, their energies agreed within 0.13 meV per atom in nine of ten, but about one magnetic run in fifty ended in another state."}, "notes": ["The moments are spins alone, and a site's is that within a sphere whose radius is about 0.4 of its atom's shortest bond.", "The values with spin–orbit coupling rest on a further run, with no atom moved and the spins started along c. All the others leave it out.", "With spin–orbit coupling a gap in r²SCAN+rVV10 is usually too narrow, so it needn't be nearer the real one than the gap without."], "caution": "Some of these results are doubtful; see the notes after them.", "structure": {"cell": {"a": 4.085, "c": 15.13}, "sites": [["Gd", "2b", 0, 0, 0.25], ["I", "4f", "1/3", "2/3", 0.1145]], "relaxed_in": "r²SCAN+rVV10", "starting_structure": "a calculated one, made by putting other elements into a structure from the Materials Project or the Crystallography Open Database and relaxing it with the learned potential PET-OMat"}, "values": {"magnetic_order": "antiferromagnetic", "kind_of_order_is_decided_in_this_method": false, "net_moment_μB_per_formula_unit": 0.0, "site_moments_μB": {"Gd": [7.41, -7.41]}, "with_spin_orbit": {"sizes_of_spin_moments_μB": {"Gd": 7.38}}, "without_it_on_the_same_k_points": {"sizes_of_spin_moments_μB": {"Gd": 7.41}}, "list_of_orders": [{"order": "the ground state's order (spins opposed in none of the Gd–Gd pairs at 4.09 Å and all at 7.56 Å)", "energy_meV_per_magnetic_atom": -0.1}, {"order": "spins opposed in none of the Gd–Gd pairs at 4.09 Å and half at 7.56 Å", "energy_meV_per_magnetic_atom": -0.1}, {"order": "parallel spins", "energy_meV_per_magnetic_atom": 0}, {"order": "spins opposed in 1/3 of the Gd–Gd pairs at 4.09 Å and half at 7.56 Å", "energy_meV_per_magnetic_atom": 54}]}, "measured": ["Measured: saturation moment per atom 2.443 μB (powder, magnetisation).", "Measured: saturation moment per atom 2.44 μB (bulk)."], "ground_state": {"method": "r²SCAN+rVV10", "program": "dft", "energy_above_hull_meV_per_atom": 0}, "notes_on_the_results": {"notes": ["By their coarse meshes of k-points, the list's energies can be several meV off.", "The magnetic order is undecided, since the lowest states are too close to rank with confidence. One of them has a net moment of 8.0 μB per formula unit, and the values are for another. Spins are parallel out to 7.08 Å, and opposed in all of the Gd–Gd pairs at 7.57 Å and in none at 8.17 Å. The spins form alternating (001) layers, 7.6 Å apart.", "This is the lowest state found from 13 collinear starts. The list's distances and energies, per Gd, are from rougher runs with fewer k-points, on the structure relaxed from parallel spins. With the two compared states relaxed and with the full k-points, this state lies 0.1 meV per Gd below parallel spins. The gap depends on the order: in r²SCAN+rVV10 and on the same k-points, another state, with a net moment of 8.0 μB per formula unit, has a gap that is 0.29 eV narrower. The list leaves out further states, from +126 up.", "At its size, the gap in r²SCAN+rVV10 is typically 20 to 40% too narrow, by our tests, and can be under half the real one."]}}